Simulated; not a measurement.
{"formula": "CaCu2F6", "space_group": "C2/m", "property": "lattice thermal conductivity", "of": {"temperature_K": 300}, "method": {"name": "harmonic phonons by finite displacements in r²SCAN", "program": "Our DFT code for the forces and phonopy 4.13 for the interpolation, with our own scripts for the force constants and sums", "known_error": "In our tests of r²SCAN, 11 of 136 crystals with a measured structure had an imaginary mode, and in 7 crystals whose lowest mode was at 20i to 73i cm⁻¹, VASP's lay within 9 cm⁻¹ of it."}, "notes": ["Its magnetic state has less symmetry than its space group, as has any distortion that comes with it, which can split modes, and where it makes two kinds of one named point, the softer is listed.", "Wavevectors q are in the reciprocal axes of the conventional cell.", "The remaining notes are on the crystal's structure and ground state.", "r²SCAN can choose the wrong magnetic order, or give one to a crystal that really has none."], "caution": "The crystal's structure or ground state is in some doubt; see the notes after the results.", "structure": {"cell": {"a": 10.627, "b": 3.816, "c": 7.186, "beta": 123.77}, "sites": [["Ca", "2a", 0, 0, 0], ["Cu", "4i", 0.175, 0, 0.6083], ["F", "4i", -0.0009, 0, 0.6863], ["F", "4i", 0.2949, 0, 0.3909], ["F", "4i", 0.3513, 0, 0.899]], "relaxed_in": "r²SCAN", "starting_structure": "a calculated one from the Alexandria database"}, "values": {"conductivity_W_per_m_K": null}, "ground_state": {"method": "r²SCAN", "program": "our DFT code", "energy_above_hull_meV_per_atom": 48, "magnetic_order": "antiferromagnetic"}, "notes_on_the_results": {"notes": ["No conductivity was calculated, since the Boltzmann equation needs every phonon to be real.", "There are imaginary modes at 4 of the 8 wavevectors that were calculated. The lowest calculated mode is 64i cm⁻¹ at q = (1/2, 1/2, 0). It has 66% of its kinetic energy on F and 32% on Ca. F moves furthest. So the crystal would distort at 0 K, unless zero-point motion prevents it. Heat can make such a structure stable, which harmonic phonons can't show.", "The remaining notes are on the crystal's structure and ground state.", "Without a U, the gap in r²SCAN of a compound with moments on an open d shell can be several times too narrow."]}, "run_times": {"this_property": ["Our DFT code, r²SCAN single point, 136 runs (spin-polarised): from 8 s (18 atoms, 96 k-points) to 72 s (36 atoms, 48 k-points) on 16 vCPUs, summing to 78 min.", "Our DFT code, PBEsol+U single point, 4 runs (18 atoms, spin-polarised): from 11 s (24 k-points, light settings) to 31 s (48 k-points) on 4 vCPUs (Intel Xeon), summing to 81 s.", "Our DFT code, PBEsol+U single point (18 atoms, 168 k-points, spin-polarised): 13 s on 16 vCPUs (AMD EPYC).", "Our DFT code, PBEsol+U search for the lowest filling of the orbitals, 2 runs (18 atoms, 12 k-points, spin-polarised, light settings): 9 to 29 s each on 4 vCPUs (Intel Xeon).", "Our DFT code, PBEsol+U relaxation (18 atoms, 48 k-points, spin-polarised, 6 steps): 31 s on 16 vCPUs (Intel Xeon).", "Our DFT code, PBEsol+U single point with band energies, 3 runs (18 atoms, 168 k-points, spin-polarised): from 14 s (bands at 67 k-points) to 47 s (bands at 156 k-points) on 16 vCPUs, summing to 80 s.", "Our DFT code, PBEsol+U DFPT permittivity and Born charges with their ground state (18 atoms, 48 k-points, further k-points of its own for the field's response, spin-polarised): 34 s on 16 vCPUs (Intel Xeon).", "phonopy, phonon spectrum and thermal properties from given force constants (9 atoms): 5 s on 4 vCPUs (AMD EPYC).", "phonopy, phonon density of states from given force constants (9 atoms): 3 s on 4 vCPUs (AMD EPYC).", "Together these used 22 vCPU-hours."]}}